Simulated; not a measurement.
{"series": "Rh through monolayer 1H-MoS₂ with two S vacancies, one in each face and as close as they can be, under biaxial tension", "what_changes": "the strain", "about": "These values are gathered from the members' own records, and the series may have further members that aren't given here. A pair of members is compared in the methods that have both. The methods disagree on it if two put it in opposite orders, each by more than any stated margin, and it's otherwise too close to tell if one is within that margin. Signs are counted likewise. A percentage is null where the mean size is within the margin. Agreement between methods doesn't show that they're right.", "quantities": [{"quantity": "the barrier for one neutral atom to pass through, from where it lands on the upper face (0 where it falls into the opening; a low one can hide a deep trap, as it leaves out the energy to get away), in eV", "methods_and_checks": ["Plane-wave PAW DFT in our DFT code, on a neutral, free-standing sheet. r²SCAN+rVV10 (in TaS₂ and NbS₂, rev-vdW-DF2) relaxed the minima and paths, which the learned potential PET-MAD-S 1.6 proposed, and the other functionals are single points at its structures. The barriers are unchecked, as we found no measured one for a metal's passage through a known opening. Against related measurements, mostly on supported sheets or bulk crystals, r²SCAN+rVV10 missed two of our marks. Taking a top under the free atom's energy plus 0.3 eV as passable, it gave 4 of 5 reported outcomes (3 of them inferred with DFT's help), but not the only one that was blocked, Au at bilayer silica. For K on graphene it gave a binding 46% (0.46 eV) stronger, and a height just over 7% lower, than those on graphite, against marks of 25% and 7%. It met our marks on 6 bond lengths in graphene's holes (1.2% off on average; 4 are EXAFS fits of N-doped carbon powders) and on adatoms' sites and magnetism (5 of 6 right, but not Co's site). The search can miss a lower path or minimum. A second one, with other random starts and twice the effort, moved 5 of 58 random cases' barriers by over 0.1 eV: one down by 0.4 eV (53%), and four up by 8 to 14%. Another learned potential led DFT to a barrier over 0.1 eV lower in 2 of 27 (by 4 to 5%), and to such a deeper minimum in 1 of 28 (by 7% of its binding). Cells about twice as large moved 10 barriers by 0.05 eV on average (1.5% of their mean, but 45% of the smallest), and their binding energies by up to 7%, though the cases that depend most on the k-mesh weren't among them. In 4 cases VASP, on the same structures, differed by up to 0.02 eV in the barrier (at most 8%) and up to 0.13 eV in the binding energy (29% of that one)."], "members": [{"member": "0%", "r²SCAN+rVV10": 2.8, "HSE06+rVV10": 2.85, "rev-vdW-DF2": 2.68, "RPBE": 3.09}, {"member": "2%", "note": "In r²SCAN+rVV10 the opening holds the atom 1.7 eV more tightly than the perfect sheet does, so getting away costs more than passing.", "r²SCAN+rVV10": 1.43, "HSE06+rVV10": 1.31, "rev-vdW-DF2": 1.44, "RPBE": 1.82}, {"member": "4%", "note": "From above the atom can stop at a height of 1.5 Å, but a way that never rises more than 0.1 eV above that leads on to a minimum that is 0.13 eV lower, in r²SCAN+rVV10 on the coarser k-mesh. So that minimum is taken as the landing. In r²SCAN+rVV10 the opening holds the atom 2.1 eV more tightly than the perfect sheet does, so getting away costs more than passing. The finer k-mesh moved r²SCAN+rVV10's barrier from 0.60 to 0.52 eV, so it probably depends on the cell's size too.", "r²SCAN+rVV10": 0.52, "HSE06+rVV10": 0.54, "rev-vdW-DF2": 0.41, "RPBE": 0.53}, {"member": "6%", "note": "In r²SCAN+rVV10 the cell's moment is 1 μB at the upper landing and 3 at the top, so the barrier assumes that the spin changes freely on the way. In r²SCAN+rVV10 the opening holds the atom 3.1 eV more tightly than the perfect sheet does, so getting away costs more than passing.", "r²SCAN+rVV10": 0.39, "HSE06+rVV10": 0.38, "rev-vdW-DF2": 0.31, "RPBE": 0.46}], "agreement": {"margin": 0.1, "all methods": {"on_each_member's_sign": {"agree": 4, "disagree": 0}, "on_each_pair's_order": {"agree": 5, "disagree": 0, "too_close_to_tell": 1}}, "HSE06+rVV10 against r²SCAN+rVV10": {"on_each_member's_sign": {"agree": 4, "disagree": 0}, "on_each_pair's_order": {"agree": 6, "disagree": 0}, "mean_difference": -0.015, "mean_absolute_difference_as_percent_of_the_mean_size": 3.9, "mean_absolute_difference_in_changes_between_members_as_percent_of_their_mean_size": 6.6}, "rev-vdW-DF2 against r²SCAN+rVV10": {"on_each_member's_sign": {"agree": 4, "disagree": 0}, "on_each_pair's_order": {"agree": 5, "disagree": 0, "too_close_to_tell": 1}, "mean_difference": -0.075, "mean_absolute_difference_as_percent_of_the_mean_size": 6.2, "mean_absolute_difference_in_changes_between_members_as_percent_of_their_mean_size": 5.2}, "RPBE against r²SCAN+rVV10": {"on_each_member's_sign": {"agree": 4, "disagree": 0}, "on_each_pair's_order": {"agree": 5, "disagree": 0, "too_close_to_tell": 1}, "mean_difference": 0.19, "mean_absolute_difference_as_percent_of_the_mean_size": 14.8, "mean_absolute_difference_in_changes_between_members_as_percent_of_their_mean_size": 16.7}}}, {"quantity": "the atom's binding energy in the deepest minimum that was found at the opening with the sheet's atoms in their places, from the free atom (positive where it binds), in eV", "methods_and_checks": ["Plane-wave PAW DFT in our DFT code, on a neutral, free-standing sheet. r²SCAN+rVV10 (in TaS₂ and NbS₂, rev-vdW-DF2) relaxed the minima and paths, which the learned potential PET-MAD-S 1.6 proposed, and the other functionals are single points at its structures. The barriers are unchecked, as we found no measured one for a metal's passage through a known opening. Against related measurements, mostly on supported sheets or bulk crystals, r²SCAN+rVV10 missed two of our marks. Taking a top under the free atom's energy plus 0.3 eV as passable, it gave 4 of 5 reported outcomes (3 of them inferred with DFT's help), but not the only one that was blocked, Au at bilayer silica. For K on graphene it gave a binding 46% (0.46 eV) stronger, and a height just over 7% lower, than those on graphite, against marks of 25% and 7%. It met our marks on 6 bond lengths in graphene's holes (1.2% off on average; 4 are EXAFS fits of N-doped carbon powders) and on adatoms' sites and magnetism (5 of 6 right, but not Co's site). The search can miss a lower path or minimum. A second one, with other random starts and twice the effort, moved 5 of 58 random cases' barriers by over 0.1 eV: one down by 0.4 eV (53%), and four up by 8 to 14%. Another learned potential led DFT to a barrier over 0.1 eV lower in 2 of 27 (by 4 to 5%), and to such a deeper minimum in 1 of 28 (by 7% of its binding). Cells about twice as large moved 10 barriers by 0.05 eV on average (1.5% of their mean, but 45% of the smallest), and their binding energies by up to 7%, though the cases that depend most on the k-mesh weren't among them. In 4 cases VASP, on the same structures, differed by up to 0.02 eV in the barrier (at most 8%) and up to 0.13 eV in the binding energy (29% of that one)."], "members": [{"member": "0%", "r²SCAN+rVV10": 4.6, "HSE06+rVV10": 4.41, "rev-vdW-DF2": 4.88, "RPBE": 3.82}, {"member": "2%", "r²SCAN+rVV10": 4.81, "HSE06+rVV10": 4.61, "rev-vdW-DF2": 5.09, "RPBE": 4.01}, {"member": "4%", "note": "The finer k-mesh moved r²SCAN+rVV10's barrier from 0.60 to 0.52 eV, so it probably depends on the cell's size too.", "r²SCAN+rVV10": 5.31, "HSE06+rVV10": 5.27, "rev-vdW-DF2": 5.39, "RPBE": 4.07}, {"member": "6%", "r²SCAN+rVV10": 6.48, "HSE06+rVV10": 6.47, "rev-vdW-DF2": 6.46, "RPBE": 5.14}], "agreement": {"margin": 0.1, "all methods": {"on_each_member's_sign": {"agree": 4, "disagree": 0}, "on_each_pair's_order": {"agree": 5, "disagree": 0, "too_close_to_tell": 1}}, "HSE06+rVV10 against r²SCAN+rVV10": {"on_each_member's_sign": {"agree": 4, "disagree": 0}, "on_each_pair's_order": {"agree": 6, "disagree": 0}, "mean_difference": -0.11, "mean_absolute_difference_as_percent_of_the_mean_size": 2.1, "mean_absolute_difference_in_changes_between_members_as_percent_of_their_mean_size": 11.7}, "rev-vdW-DF2 against r²SCAN+rVV10": {"on_each_member's_sign": {"agree": 4, "disagree": 0}, "on_each_pair's_order": {"agree": 6, "disagree": 0}, "mean_difference": 0.155, "mean_absolute_difference_as_percent_of_the_mean_size": 3.1, "mean_absolute_difference_in_changes_between_members_as_percent_of_their_mean_size": 17.9}, "RPBE against r²SCAN+rVV10": {"on_each_member's_sign": {"agree": 4, "disagree": 0}, "on_each_pair's_order": {"agree": 5, "disagree": 0, "too_close_to_tell": 1}, "mean_difference": -1.04, "mean_absolute_difference_as_percent_of_the_mean_size": 19.6, "mean_absolute_difference_in_changes_between_members_as_percent_of_their_mean_size": 34.5}}}]}